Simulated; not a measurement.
{"formula": "Bi2SiO5", "space_group": "Cmc2_1", "property": "shifts of the vibrations at Γ with pressure", "method": {"name": "harmonic modes at Γ, from force constants by perturbation theory in r²SCAN, in cells with 2% less and more volume, with the shape and atoms relaxed", "program": "The DFT code, with our own scripts for the modes and their slopes", "known_error": "In our tests on 14 insulators without moments, half of 62 measured slopes, all under 10 cm⁻¹ per GPa, were met within 0.4, and nine in ten within 1.1."}, "notes": ["A Grüneisen parameter is −d ln ν/d ln V, and a slope is that times the frequency over the bulk modulus, both at zero pressure and 0 K.", "In our tests, two codes' Grüneisen parameters differed by up to 0.15 for lines above 170 cm⁻¹, and mostly by up to 0.4 for those from 90 to 150, and none under 90 was compared. For a line near 90 cm⁻¹ that pressure softens fast, they were −5.9 and −4.4.", "Polar modes are taken at their transverse frequencies.", "The vibrations are calculated without spin–orbit coupling, which can shift them with such heavy atoms.", "The remaining notes are on the crystal's structure and ground state.", "With spin–orbit coupling a gap in r²SCAN is usually too narrow, so it needn't be nearer the real one than the gap without."], "structure": {"cell": {"a": 15.236, "b": 5.49, "c": 5.34}, "sites": [["Bi", "8b", 0.1654, 0.2186, 0], ["Si", "4a", 0, 0.3223, 0.4382], ["O", "4a", 0, 0.4777, 0.7036], ["O", "8b", 0.0909, 0.1741, 0.4179], ["O", "8b", 0.2512, 0.4864, 0.2248]], "relaxed_in": "r²SCAN", "starting_structure": "a calculated one from the Materials Project"}, "values": {"highest_mode_slope_cm-1_per_GPa": 8.8, "highest_mode_gruneisen_parameter": 0.64, "least_gruneisen_parameter_of_modes_from_50_cm-1": null, "modes": [{"frequency_cm-1": 55, "symmetry": "A2", "allowed_in": "Raman", "gruneisen_parameter": null, "slope_cm-1_per_GPa": null, "kinetic_energy_and_motion": "Bi 96%"}, {"frequency_cm-1": 59, "symmetry": "B2", "allowed_in": "Raman and infrared", "gruneisen_parameter": 5.4, "slope_cm-1_per_GPa": 4.3, "kinetic_energy_and_motion": "Bi 78%"}, {"frequency_cm-1": 72, "symmetry": "B1", "allowed_in": "Raman and infrared", "gruneisen_parameter": 0.9, "slope_cm-1_per_GPa": 0.9, "kinetic_energy_and_motion": "Bi 97%"}, {"frequency_cm-1": 79, "symmetry": "A1", "allowed_in": "Raman and infrared", "gruneisen_parameter": -0.3, "slope_cm-1_per_GPa": -0.3, "kinetic_energy_and_motion": "Bi 43%, O 37%, Si 21%"}, {"frequency_cm-1": 90, "symmetry": "A2", "allowed_in": "Raman", "gruneisen_parameter": -0.1, "slope_cm-1_per_GPa": -0.1, "kinetic_energy_and_motion": "Bi 97%"}, {"frequency_cm-1": 99, "symmetry": "A1", "allowed_in": "Raman and infrared", "gruneisen_parameter": 0.8, "slope_cm-1_per_GPa": 1.1, "kinetic_energy_and_motion": "Bi 61%, O 31%"}, {"frequency_cm-1": 112, "symmetry": "A2", "allowed_in": "Raman", "gruneisen_parameter": 0.5, "slope_cm-1_per_GPa": 0.8, "kinetic_energy_and_motion": "Bi 97%"}, {"frequency_cm-1": 120, "symmetry": "B1", "allowed_in": "Raman and infrared", "gruneisen_parameter": 3.3, "slope_cm-1_per_GPa": 5.2, "kinetic_energy_and_motion": "O 76%"}, {"frequency_cm-1": 126, "symmetry": "A1", "allowed_in": "Raman and infrared", "gruneisen_parameter": -1.9, "slope_cm-1_per_GPa": -3.1, "kinetic_energy_and_motion": "O 83%, Bi 15%"}, {"frequency_cm-1": 128, "symmetry": "A2", "allowed_in": "Raman", "gruneisen_parameter": -1.6, "slope_cm-1_per_GPa": -2.6, "kinetic_energy_and_motion": "O 88%"}, {"frequency_cm-1": 139, "symmetry": "B2", "allowed_in": "Raman and infrared", "gruneisen_parameter": 2.4, "slope_cm-1_per_GPa": 4.5, "kinetic_energy_and_motion": "O 44%, Bi 35%, Si 21%"}, {"frequency_cm-1": 148, "symmetry": "A1", "allowed_in": "Raman and infrared", "gruneisen_parameter": 1.9, "slope_cm-1_per_GPa": 3.9, "kinetic_energy_and_motion": "Bi 69%, O 30%"}, {"frequency_cm-1": 151, "symmetry": "B1", "allowed_in": "Raman and infrared", "gruneisen_parameter": 0.4, "slope_cm-1_per_GPa": 0.9, "kinetic_energy_and_motion": "O 53%, Bi 44%"}, {"frequency_cm-1": 165, "symmetry": "B2", "allowed_in": "Raman and infrared", "gruneisen_parameter": 0.6, "slope_cm-1_per_GPa": 1.2, "kinetic_energy_and_motion": "Bi 97%"}, {"frequency_cm-1": 177, "symmetry": "B1", "allowed_in": "Raman and infrared", "gruneisen_parameter": 0.9, "slope_cm-1_per_GPa": 2.1, "kinetic_energy_and_motion": "Bi 55%, O 35%"}, {"frequency_cm-1": 181, "symmetry": "A2", "allowed_in": "Raman", "gruneisen_parameter": -1.02, "slope_cm-1_per_GPa": -2.5, "kinetic_energy_and_motion": "O 95%"}, {"frequency_cm-1": 218, "symmetry": "A1", "allowed_in": "Raman and infrared", "gruneisen_parameter": 1.01, "slope_cm-1_per_GPa": 3.0, "kinetic_energy_and_motion": "O 73%, Bi 26%"}, {"frequency_cm-1": 264, "symmetry": "B1", "allowed_in": "Raman and infrared", "gruneisen_parameter": 0.74, "slope_cm-1_per_GPa": 2.6, "kinetic_energy_and_motion": "O 96%"}, {"frequency_cm-1": 275, "symmetry": "B1", "allowed_in": "Raman and infrared", "gruneisen_parameter": -1.15, "slope_cm-1_per_GPa": -4.2, "kinetic_energy_and_motion": "O 99%"}, {"frequency_cm-1": 276, "symmetry": "B2", "allowed_in": "Raman and infrared", "gruneisen_parameter": 1.47, "slope_cm-1_per_GPa": 5.4, "kinetic_energy_and_motion": "O 92%"}, {"frequency_cm-1": 289, "symmetry": "A1", "allowed_in": "Raman and infrared", "gruneisen_parameter": 1.13, "slope_cm-1_per_GPa": 4.3, "kinetic_energy_and_motion": "O 90%"}, {"frequency_cm-1": 296, "symmetry": "B2", "allowed_in": "Raman and infrared", "gruneisen_parameter": -0.01, "slope_cm-1_per_GPa": -0.1, "kinetic_energy_and_motion": "O 93%"}, {"frequency_cm-1": 317, "symmetry": "A2", "allowed_in": "Raman", "gruneisen_parameter": 1.19, "slope_cm-1_per_GPa": 5.1, "kinetic_energy_and_motion": "O 99%"}, {"frequency_cm-1": 349, "symmetry": "A1", "allowed_in": "Raman and infrared", "gruneisen_parameter": 0.44, "slope_cm-1_per_GPa": 2.1, "kinetic_energy_and_motion": "O 89%"}, {"frequency_cm-1": 350, "symmetry": "B2", "allowed_in": "Raman and infrared", "gruneisen_parameter": 0.25, "slope_cm-1_per_GPa": 1.1, "kinetic_energy_and_motion": "O 97%"}, {"frequency_cm-1": 380, "symmetry": "A2", "allowed_in": "Raman", "gruneisen_parameter": -0.06, "slope_cm-1_per_GPa": -0.3, "kinetic_energy_and_motion": "O 99%"}, {"frequency_cm-1": 381, "symmetry": "A1", "allowed_in": "Raman and infrared", "gruneisen_parameter": -0.29, "slope_cm-1_per_GPa": -1.5, "kinetic_energy_and_motion": "O 96%"}, {"frequency_cm-1": 410, "symmetry": "A2", "allowed_in": "Raman", "gruneisen_parameter": 0.46, "slope_cm-1_per_GPa": 2.5, "kinetic_energy_and_motion": "O 58%, Si 42%"}, {"frequency_cm-1": 433, "symmetry": "B2", "allowed_in": "Raman and infrared", "gruneisen_parameter": 0.11, "slope_cm-1_per_GPa": 0.7, "kinetic_energy_and_motion": "O 97%"}, {"frequency_cm-1": 438, "symmetry": "B2", "allowed_in": "Raman and infrared", "gruneisen_parameter": 0.05, "slope_cm-1_per_GPa": 0.3, "kinetic_energy_and_motion": "O 70%, Si 30%"}, {"frequency_cm-1": 441, "symmetry": "A1", "allowed_in": "Raman and infrared", "gruneisen_parameter": -0.24, "slope_cm-1_per_GPa": -1.4, "kinetic_energy_and_motion": "O 62%, Si 38%"}, {"frequency_cm-1": 442, "symmetry": "B1", "allowed_in": "Raman and infrared", "gruneisen_parameter": 0.92, "slope_cm-1_per_GPa": 5.4, "kinetic_energy_and_motion": "O 89%"}, {"frequency_cm-1": 479, "symmetry": "A2", "allowed_in": "Raman", "gruneisen_parameter": 1.1, "slope_cm-1_per_GPa": 7.0, "kinetic_energy_and_motion": "O 100%"}, {"frequency_cm-1": 484, "symmetry": "B1", "allowed_in": "Raman and infrared", "gruneisen_parameter": 0.32, "slope_cm-1_per_GPa": 2.1, "kinetic_energy_and_motion": "O 83%, Si 17%"}, {"frequency_cm-1": 538, "symmetry": "B1", "allowed_in": "Raman and infrared", "gruneisen_parameter": 0.01, "slope_cm-1_per_GPa": 0.1, "kinetic_energy_and_motion": "O 96%"}, {"frequency_cm-1": 540, "symmetry": "A1", "allowed_in": "Raman and infrared", "gruneisen_parameter": 0.33, "slope_cm-1_per_GPa": 2.4, "kinetic_energy_and_motion": "Si 60%, O 39%"}, {"frequency_cm-1": 567, "symmetry": "B2", "allowed_in": "Raman and infrared", "gruneisen_parameter": 0.79, "slope_cm-1_per_GPa": 6.0, "kinetic_energy_and_motion": "O 97%"}, {"frequency_cm-1": 572, "symmetry": "A2", "allowed_in": "Raman", "gruneisen_parameter": 0.32, "slope_cm-1_per_GPa": 2.4, "kinetic_energy_and_motion": "O 98%"}, {"frequency_cm-1": 676, "symmetry": "B2", "allowed_in": "Raman and infrared", "gruneisen_parameter": 0.24, "slope_cm-1_per_GPa": 2.2, "kinetic_energy_and_motion": "Si 91%"}, {"frequency_cm-1": 858, "symmetry": "B2", "allowed_in": "Raman and infrared", "gruneisen_parameter": 0.68, "slope_cm-1_per_GPa": 7.8, "kinetic_energy_and_motion": "O 78%, Si 22%; stretches Si–O"}, {"frequency_cm-1": 929, "symmetry": "A1", "allowed_in": "Raman and infrared", "gruneisen_parameter": 0.66, "slope_cm-1_per_GPa": 8.2, "kinetic_energy_and_motion": "O 76%, Si 24%; stretches Si–O"}, {"frequency_cm-1": 948, "symmetry": "A1", "allowed_in": "Raman and infrared", "gruneisen_parameter": 0.63, "slope_cm-1_per_GPa": 8.0, "kinetic_energy_and_motion": "O 77%, Si 23%; stretches Si–O"}, {"frequency_cm-1": 963, "symmetry": "A2", "allowed_in": "Raman", "gruneisen_parameter": 0.75, "slope_cm-1_per_GPa": 9.6, "kinetic_energy_and_motion": "O 54%, Si 46%; stretches Si–O"}, {"frequency_cm-1": 987, "symmetry": "B1", "allowed_in": "Raman and infrared", "gruneisen_parameter": 0.71, "slope_cm-1_per_GPa": 9.3, "kinetic_energy_and_motion": "O 54%, Si 46%; stretches Si–O"}, {"frequency_cm-1": 1031, "symmetry": "B2", "allowed_in": "Raman and infrared", "gruneisen_parameter": 0.64, "slope_cm-1_per_GPa": 8.8, "kinetic_energy_and_motion": "O 91%; stretches Si–O"}], "bulk_modulus_GPa": 75, "percent_change_of_axes_for_1_percent_of_volume": {"a": 0.37, "b": 0.28, "c": 0.35}}, "measured": ["Measured on Bi2SiO5 (monoclinic ferroelectric, Cc): bulk modulus 69 GPa (300 K, high-pressure synchrotron powder XRD)."], "ground_state": {"method": "r²SCAN", "program": "dft", "energy_above_hull_meV_per_atom": 11, "magnetic_order": "none"}, "notes_on_the_results": {"notes": ["The line at 55 cm⁻¹ moves too unevenly on the two sides to have a single slope. Squeezing and stretching give Grüneisen parameters of 2.39 and −0.79. Any other figure for such a line is the mean of the two sides', and counts as no value.", "A separate calculation of its harmonic spectrum, by frozen waves, found no imaginary mode at its own wavevectors.", "The remaining notes are on the crystal's structure and ground state.", "Without spin–orbit coupling, a wide gap in r²SCAN of an oxide of Bi is typically within about 10% of the measured edge of absorption."]}, "run_times": {"this_property": ["r²SCAN relaxation in a fixed cell, 2 runs (16 atoms, 200 k-points): 3 s (2 steps) and 4 s (6 steps) on one H100 GPU.", "r²SCAN relaxation in a fixed cell, 2 runs (16 atoms, 200 k-points): 93 s (6 steps) and 2.6 min (5 steps) on 4 vCPUs (Intel Xeon).", "r²SCAN relaxation in a fixed cell, 2 runs (16 atoms, 200 k-points): 19 s (4 steps) and 22 s (5 steps) on 16 vCPUs (AMD EPYC).", "r²SCAN DFPT Γ-point phonons with their ground state, 3 runs (16 atoms, 36 k-points): 25 to 36 s each on 16 vCPUs (AMD EPYC), summing to 88 s.", "Together these used 51 vCPU-minutes and 7 s of an H100."]}}